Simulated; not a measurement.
{"step": "Ni(CO)4* → Ni(CO)3* + CO*", "covered_by": "Si*, 6 in the cell, or 5.2 a nm²", "face": "NiSi(111)", "about": "Part of a network of reactions for the thermal atomic layer deposition of NiSi on itself. The slab was cut from the crystal at rev-vdW-DF2's lattice (a = 5.156, b = 3.364, c = 5.600 Å), and is 8.2 Å thick, with its lowest 57% of atoms held and Ni and Si outermost. In rev-vdW-DF2 it had the lowest surface energy, by only 1 to 3%, of 39 endings of 9 low-index faces that aren't polar, each in its smallest cell, at chemical potentials midway between those of the film's equilibria with its two neighbouring solids. In rev-vdW-DF2's tests of this slab with Cl, CO and an adatom, a finer k-mesh than the energies' moved an energy of adsorption by up to 0.01 eV (0.8%), a wider cell (where the site was the same) by 0.009 eV (0.7%), and more held layers by 0.03 eV (2.3%), where the percentages are of those energies' mean size.", "method": "Plane-wave PAW DFT in our DFT code. rev-vdW-DF2 made the structures and vibrations, from starts that learned potentials proposed, and r²SCAN+rVV10, optB88-vdW and RPBE are single points on those structures. optB88-vdW is close kin to rev-vdW-DF2, so their agreement shows little. RPBE has no dispersion, so it binds large fragments too weakly, to the slab and to each other. A star marks what is adsorbed. Energies are electronic, with no zero-point energy unless they say so. PET-MAD ran with D3 dispersion. The slab is Ni42Si48, with its lowest 51 atoms held, in a cell of 1.16 nm² by 27.5 Å, with a dipole correction. Its k-mesh is 2×2 shifted for structures and 3×3 shifted for energies, which are extrapolated from a Gaussian smearing of 0.2 eV. Each energy had a search for lower electronic states. rev-vdW-DF2's also tested for a magnet, and the other methods have spin only where it found one. In a bond or a structure the slab's atoms are marked (s) and the layer's (l), and z is from the slab's highest atom under the layer alone. Atoms count as bonded within 1.22 times the sum of their covalent radii plus 0.1 Å, and hollows of different stacking aren't told apart. Wavenumbers are with the slab held still, so by the reduced mass the stretch of a bond to one of its atoms is too low, by up to about half where that atom is much the lighter. The layer is held still too, so the stretch of a heavy atom's bond to one of its light atoms can be several times too low. The layer serves as the surface. Its atoms stay near their places in the lowest arrangement found in which all touch the slab, and none of the slab's moves by over about 1.8 Å. Each energy is taken against that layer alone. Whatever the equation names is added to the whole layer. Whether such a layer would form, or last at a process's temperature, isn't tested here. Each reactant and product is at its lowest found, in a cell of its own with the whole layer.", "the_layer_alone_in_rev-vdW-DF2": {"copies_by_their_bonds": {"Si to 1 Ni and 3 Si": 2, "Si to 2 Ni and 3 Si": 2, "Si to 1 Ni and 1 Si": 1, "Si to 2 Ni and 1 Si": 1}, "contacts_of_bonding_length_between_copies": {"Si–Si": 3}}, "search": "The learned potential PET-MAD began 18 scans and 40 guesses with the bonds half made, and refined the lowest. DFT tried 4 of its lowest paths, and a lower one may exist. Moves between sites are taken to be faster than the step.", "known_errors": ["Against 15 barriers of small molecules on Ru, Rh, Ir and NiAl, derived from measurements (three are those of functionals that match molecular beams, one of them RPBE), the mean absolute error was 0.41 eV (46% of the mean size) in rev-vdW-DF2, 0.50 (55%) in r²SCAN+rVV10, 0.35 (39%) in optB88-vdW and 0.16 (18%) in RPBE. On average rev-vdW-DF2 put the 7 from the gas 0.56 eV (77%) too low, the 5 splittings on the surface 0.29 eV (31%) too low and the 3 recombinations 0.28 eV (22%) too high. In rev-vdW-DF2, 29 differences between them of over 0.2 eV (0.87 on average) were 58% off, and 86% had the right sign. So rev-vdW-DF2 missed our pass mark (0.2 eV and 25%, with differences under 50% off and 85% right in sign). RPBE met it. Trends between faces are barely tested. No measured case had a halogen, a precursor or a large ligand, or was on Mo or a silicide.", "In all 26 whole reactions that were checked against tabulated enthalpies (of metal halides, carbonyls and RuO₄), all four methods put the way from the gaseous precursor to the film too far uphill, by a mean 1.6 to 1.9 eV a molecule (47% to 57% of the mean size). Their spread doesn't show this error, and how it's shared among the steps is unknown.", "That check is of clean faces. Among spectators only two values were checked, water's binding among O on Ru and CO's barrier to burning among O on Rh (with 0.44 of a layer, against the measured 0.5), and the mean absolute error was 0.18 eV (20% of the mean size) in rev-vdW-DF2, 0.33 (37%) in r²SCAN+rVV10, 0.18 (21%) in optB88-vdW and 0.27 (30%) in RPBE. These are too few for a pass.", "A lower arrangement may exist. A fragment that is no step's reactant has seldom had such a start.", "Of 161 random states and tops on covered faces, a search twice as long from another seed found one lower by over 0.1 eV for 29 (18%), by 1.12 eV at most, and only a higher one for 25. It found one for 1 of the 2 that had none.", "In 14 random cases with no spin in the narrower cells, VASP's r²SCAN+rVV10 gave the saddles' heights over their two ends within 0.008 eV of this program's on average (1.0% of their mean size), and 0.04 eV at worst."], "outcome": "On the lowest proposed path DFT found no saddle, and its start relaxed straight to the products. The top is no stationary point: DFT relaxed it with its reacting coordinates held where PET-MAD's path was highest, and with springs on any other bond within the adsorbate that was about to part.", "top_above_the_reactants_eV": {"covered": {"rev-vdW-DF2": 0.29, "r²SCAN+rVV10": 0.38, "optB88-vdW": 0.18, "RPBE": -0.79, "range": "1.17 eV, 285% of their mean size (0.20 eV without RPBE)"}, "clean": {"rev-vdW-DF2": 0.22, "r²SCAN+rVV10": 0.21, "optB88-vdW": 0.26, "RPBE": 0.2}}, "top_above_the_free_molecule_eV": {"covered": {"rev-vdW-DF2": -0.18, "r²SCAN+rVV10": -0.35, "optB88-vdW": -0.25, "RPBE": 0.64, "range": "0.99 eV, 279% of their mean size (0.17 eV without RPBE)", "signs": "differ, but only by RPBE's"}, "clean": {"rev-vdW-DF2": -0.93, "r²SCAN+rVV10": -1.26, "optB88-vdW": -0.82, "RPBE": 0.71}}, "top_above_the_products_eV": {"covered": {"rev-vdW-DF2": 1.2, "r²SCAN+rVV10": 1.35, "optB88-vdW": 1.17, "RPBE": 0.84, "range": "0.51 eV, 45% of their mean size (0.18 eV without RPBE)"}, "clean": {"rev-vdW-DF2": 0.91, "r²SCAN+rVV10": 0.85, "optB88-vdW": 0.92, "RPBE": 1.24}}, "reaction_energy_eV": {"covered": {"rev-vdW-DF2": -0.91, "r²SCAN+rVV10": -0.97, "optB88-vdW": -0.98, "RPBE": -1.63, "range": "0.72 eV, 64% of their mean size (0.07 eV without RPBE)", "signs": "agree"}, "clean": {"rev-vdW-DF2": -0.69, "r²SCAN+rVV10": -0.64, "optB88-vdW": -0.66, "RPBE": -1.04}}, "rates": {"about": "By transition-state theory, at kT/h over the highest in free energy of the top and the two sides, with no tunnelling, diffusion or count of equivalent paths. Where two fragments meet, a constant is per site, and is to be multiplied by both coverages. The adsorbate's atoms vibrate harmonically on a rigid slab, with imaginary modes and those under 50 cm⁻¹ raised to that, which understates the entropy of what is loosely bound. They leave out the layer's own vibrations and the entropy of its arrangements.", "°C": [200, 300, 400], "forward": {"rev-vdW-DF2_zero_point_change_to_the_top_eV": -0.01, "rev-vdW-DF2_prefactor_over_the_top_at_300_°C_per_s": "7.5e+14", "log10_rate_constant_per_s": {"rev-vdW-DF2": [11.7, 12.4, 12.8], "r²SCAN+rVV10": [10.8, 11.6, 12.2], "optB88-vdW": [12.9, 13.1, 13.1], "RPBE": [13.0, 13.1, 13.1], "range": [2.2, 1.5, 0.9], "range_without_RPBE": [2.1, 1.5, 0.9]}}, "backward": {"rev-vdW-DF2_zero_point_change_to_the_top_eV": -0.02, "rev-vdW-DF2_prefactor_over_the_top_at_300_°C_per_s": "3.9e+12", "log10_rate_constant_per_s": {"rev-vdW-DF2": [0.0, 2.2, 3.7], "r²SCAN+rVV10": [-1.6, 0.9, 2.7], "optB88-vdW": [0.4, 2.3, 3.5], "RPBE": [-6.5, -3.5, -1.3], "range": [6.9, 5.8, 5.0], "range_without_RPBE": [2.0, 1.4, 1.0]}}, "from_the_gas": {"about": "Of an ideal gas that is trapped at every collision, and then either leaves or takes this step, on 15 sites a nm².", "collisions_per_site_and_s_at_10_Pa": [6200.0, 5600.0, 5200.0], "log10_chance_per_collision": {"rev-vdW-DF2": [-2.7, -2.9, -3.0], "r²SCAN+rVV10": [-1.0, -1.4, -1.7], "optB88-vdW": [-2.1, -2.6, -3.0], "RPBE": [-21.8, -19.0, -17.0], "range": [20.8, 17.6, 15.3], "range_without_RPBE": [1.7, 1.5, 1.3]}}}, "in_rev-vdW-DF2": {"apart": {"Ni(CO)4*": "Ni to 2 Ni and 1 Si; C to 1 Ni (×2); C to 2 Si; O to 1 Si", "Ni(CO)3*": "Ni to 2 Si", "CO*": "C to 1 Ni"}, "along_the_path": {"top": {"eV_against_the_top_on_the_structures_mesh": 0.0, "parting_Ni1–C2_Å": 2.22, "bonded": "Ni to 1 Si; C to 1 Si"}, "after": {"eV_against_the_top_on_the_structures_mesh": -0.42, "parting_Ni1–C2_Å": 3.33, "bonded": "Ni to 1 Si; C to 1 Si"}}, "at_the_top": {"bonds_to_the_slab_Å": {"Ni1–Si(l)": [2.28], "C2–Si(l)": [1.87]}, "own_bonds_Å": {"Ni1–C2": 2.22, "C2–O3": 1.17, "Ni1–C4": 1.81, "C4–O5": 1.15, "Ni1–C6": 1.83, "C6–O7": 1.15, "Ni1–C8": 1.81, "C8–O9": 1.15}, "bader_charge_e": -0.75, "bader_charges_e": {"Ni1": 0.39, "C2": 0.43, "O3": -1.08, "C4": 0.95, "O5": -1.1, "C6": 0.95, "O7": -1.12, "C8": 0.95, "O9": -1.11}, "work_function_eV": {"the_layer_alone": 4.86, "with_it": 4.87}, "wavenumbers_cm-1": "23i 7i 25 33 49 63 67 69 86 105 182 286 291 340 365 378 395 412 447 449 455 475 479 1834 2001 2018 2052", "structure_Å": "Ni1 0.00 0.00 3.66; C2 -1.06 1.61 2.57; O3 -1.38 2.61 3.09; C4 -1.44 -0.13 4.74; O5 -2.40 -0.22 5.36; C6 0.76 -1.66 3.52; O7 1.19 -2.71 3.38; C8 1.27 1.23 4.03; O9 2.05 2.04 4.26; Si(l) -0.86 0.06 1.55"}}, "notes": ["On the clean face, the Ni–C distance is already 2.46 Å in the minimum before the saddle, which is past what counts as a bond.", "Where a top lies below the reactants or the products, the barrier is only the rise to the higher of those.", "In RPBE the reactant lies above the free molecule at this structure, so barriers and rates from that state mean little there."], "doubts": ["Some of these results are doubtful; see the notes after them."], "notes_on_the_results": {"doubts": ["Ni(CO)4* moves an atom of the slab or the layer by 0.87 Å, so it doesn't simply lie on the face as that was cut.", "In rev-vdW-DF2 1 of 5 starts of Ni(CO)4* didn't stay as they were. The lowest of those became Ni(CO)3* + CO*, 0.11 eV above the given state, which may be short-lived.", "In rev-vdW-DF2 2 of 5 starts of Ni(CO)4* on the clean face didn't stay as they were. The lowest of those became Ni(CO)3* + CO*, 0.41 eV below the given state, which may be short-lived.", "In rev-vdW-DF2 1 of 6 starts of Ni(CO)3* on the clean face didn't stay as they were. The lowest of those became Ni(CO)2* + CO*, 0.22 eV below the given state, which may be short-lived."]}, "run_times": ["a search for a fragment's layers with the learned potential PET-MAD (111 atoms): 1,681 s on 16 vCPUs (AMD EPYC).", "anneals by molecular dynamics, and relaxations with a learned potential, and not DFT (96 atoms): 112 s on one shared H100.", "relaxations with a learned potential, and not DFT (96 atoms): 1 s on one shared H100.", "rev-vdW-DF2 relaxation of a slab in our DFT code, 5 runs (96 atoms): 50 to 94 s each on 16 vCPUs (AMD EPYC).", "rev-vdW-DF2 single point on a slab in our DFT code, with a search for lower electronic states, 4 runs (96 to 105 atoms): 25 to 565 s each on 16 vCPUs (AMD EPYC, Intel Xeon).", "a search for a fragment's poses with the learned potential PET-MAD (105 atoms): 1,434 s on 16 vCPUs (Intel Xeon).", "a search for a step's saddles with the learned potential PET-MAD (105 atoms): 1,386 s on 16 vCPUs (AMD EPYC).", "rev-vdW-DF2 search for a saddle and its ends in our DFT code, with the learned potential PET-MAD choosing the steps (105 atoms): 2,175 s on 16 vCPUs (Intel Xeon).", "r²SCAN+rVV10 single point on a slab in our DFT code, with a search for lower electronic states, 2 runs (96 to 105 atoms): 151 to 193 s each on 16 vCPUs (AMD EPYC, Intel Xeon).", "optB88-vdW single point on a slab in our DFT code, with a search for lower electronic states, 2 runs (96 to 105 atoms): 74 to 279 s each on 16 vCPUs (Intel Xeon).", "RPBE single point on a slab in our DFT code, with a search for lower electronic states, 2 runs (96 to 105 atoms): 53 to 60 s each on 16 vCPUs (AMD EPYC, Intel Xeon).", "rev-vdW-DF2 force constants of an adsorbate by finite differences in our DFT code, 2 runs (105 atoms): 521 to 751 s each on 16 vCPUs (AMD EPYC)."]}